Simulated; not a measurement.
{"formula": "Ba14SrPt", "space_group": "Amm2", "property": "a calculation that gave no result", "of": {"calculation": "the analysis of the shells"}, "method": {"name": "the analysis of the shells, for the crystal as relaxed in r²SCAN", "program": "dft"}, "notes": ["The remaining notes are on the crystal's structure and ground state.", "r²SCAN can give a metal moments that are too large, or that the real one lacks, and can choose the wrong order."], "caution": "The crystal's structure or ground state is in some doubt; see the notes after the results.", "structure": {"cell": {"a": 12.116, "b": 11.086, "c": 14.506}, "sites": [["Ba", "2a", 0, 0, 0], ["Ba", "2a", 0, 0, 0.4688], ["Ba", "4c", 0.2334, 0, 0.2352], ["Ba", "4c", 0.2846, 0, 0.8031], ["Ba", "4d", 0, 0.2133, 0.7324], ["Ba", "4e", 0.5, 0.236, 0.274], ["Ba", "8f", 0.3165, 0.1793, 0.5343], ["Sr", "2b", 0.5, 0, 0.032], ["Pt", "2b", 0.5, 0, 0.6642]], "relaxed_in": "r²SCAN", "starting_structure": "a calculated one from the Alexandria database"}, "ground_state": {"method": "r²SCAN", "program": "dft", "energy_above_hull_meV_per_atom": 73, "magnetic_order": "ferrimagnetic", "kind_of_order_is_decided_in_this_method": false}, "notes_on_the_results": {"notes": ["The DFT code has no result, since this run didn't finish.", "The remaining notes are on the crystal's structure and ground state.", "Started from a learned potential's guess instead, DFT relaxes the crystal into another form, with space group Cm and 63.97 Å³ per atom, which is 26 meV per atom lower, and which the energy above the hull doesn't count.", "Relaxing the crystal in its magnetic order failed or led to another order, so its structure is not its own minimum."]}, "run_times": {"this_calculation": ["r²SCAN single point with density of states, with its SCF unconverged (32 atoms, 36 k-points, 200-point k-mesh for the density of states, spin-polarised): 40 min on 16 vCPUs (Intel Xeon).", "r²SCAN single point with density of states, with its SCF unconverged, 2 runs (32 atoms, 96 k-points, 200-point k-mesh for the density of states, spin-polarised): 81 to 85 min each on 32 vCPUs (Intel Xeon).", "r²SCAN single point with density of states (32 atoms, 36 k-points, 200-point k-mesh for the density of states, spin-polarised): 65 min on 32 vCPUs (AMD EPYC).", "r²SCAN single point with density of states, out of memory (32 atoms, 96 k-points, 200-point k-mesh for the density of states, spin-polarised): 2 s on 32 vCPUs (Intel Xeon).", "Together these used 134 vCPU-hours."]}}